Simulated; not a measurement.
{"formula": "YFe2Ga3", "space_group": "Cmcm", "property": "altermagnetism and spin splitting", "method": {"name": "r²SCAN", "program": "dft", "known_error": "Its classing of a given order agreed with a second analysis for all 137 antiferromagnets in our tests, so it is as sure as the calculated order and structure."}, "notes": ["The remaining notes are on the crystal's structure and ground state.", "r²SCAN puts the magnetic metals Cr, Fe and Co too low in energy beside many of their compounds, so one that has been made can seem unstable, most of all where that element is among its competing phases.", "r²SCAN can give a metal moments that are too large, or that the real one lacks, and can choose the wrong order."], "caution": "The crystal's structure or ground state is in some doubt; see the notes after the results.", "values": {"is_altermagnet": false, "largest_spin_moment_within_a_sphere_μB": 2.44, "best_other_order_less_best_altermagnet_meV_per_magnetic_atom": -350}, "structure": {"cell": {"a": 9.644, "b": 8.209, "c": 5.052}, "sites": [["Y", "4c", 0, 0.1805, 0.25], ["Fe", "8e", 0.2809, 0, 0], ["Ga", "4c", 0, 0.5572, 0.25], ["Ga", "8g", 0.1889, 0.7724, 0.25]], "relaxed_in": "r²SCAN", "starting_structure": "a calculated one from the Alexandria database"}, "ground_state": {"method": "r²SCAN", "program": "dft", "energy_above_hull_meV_per_atom": 127, "magnetic_order": "antiferromagnetic"}, "notes_on_the_results": {"notes": ["In the calculated order, spins are parallel out to 2.53 Å, and opposed in half of the Fe–Fe pairs at 4.15 Å and in all at 4.23 Å. The real crystal's pattern can be another.", "It isn't an altermagnet, since a translation takes one spin's atoms to the other's, which makes the two spins' bands the same at every k-point. Of the orders that were searched, the best altermagnet lies 350 meV per Fe higher. That compares the best order of each sort on the structure and k-points of the search's rougher runs, and so leaves out what each gains by relaxing.", "The remaining notes are on the crystal's structure and ground state.", "In its magnetic order, a distortion shifts atoms by up to 0.02 Å, which is averaged out in the structure that is given."]}}